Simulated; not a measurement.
{"formula": "Rb2Pu2F7", "space_group": "Cmmm", "property": "magnetic ordering temperature, exchange couplings and magnons", "method": {"name": "r²SCAN linear response, with a classical Monte Carlo", "program": "The DFT code and UppASD 6.0.2", "known_error": "Our tests had too few crystals with such spins to give its error, but a weak ferromagnet's temperature can be over ten times too high."}, "notes": ["These values belong to the calculated collinear order, which may well not be the real one, and another order would have others.", "The spins are turned slightly, with all the electrons free to relax, and the energy is mapped on E = −Σ J e·e over pairs of unit vectors, so a positive J favours parallel spins.", "The response is on a k-mesh of 500 points, with 122 empty bands and a smearing of 0.1 eV.", "The response leaves out the U with which the crystal was relaxed.", "The Curie–Weiss temperature is much rougher than an ordering temperature, and can have the wrong sign where couplings compete.", "The remaining notes are on the crystal's structure and ground state.", "The ground state's moments on plutonium are the spins alone, without the orbital moments that spin–orbit coupling brings. The real moments on plutonium, and their order, may be quite different, and in many such metals they vanish.", "r²SCAN+U can choose the wrong magnetic order, or give one to a crystal that really has none."], "caution": "Some of these results are doubtful; see the notes after them.", "values": {"curie_temperature_K": null}, "structure": {"cell": {"a": 7.895, "b": 8.766, "c": 6.347}, "sites": [["Rb", "4g", 0.2594, 0, 0], ["Pu", "4j", 0, 0.2245, 0.5], ["F", "2c", 0.5, 0, 0.5], ["F", "4k", 0, 0, 0.2783], ["F", "8m", 0.25, 0.25, 0.2791]], "relaxed_in": "r²SCAN+U (U = 1 eV on Pu)", "starting_structure": "a calculated one from the Alexandria database"}, "ground_state": {"method": "r²SCAN+U", "program": "dft", "energy_above_hull_meV_per_atom": 63, "magnetic_order": "ferromagnetic", "kind_of_order_is_decided_in_this_method": false}, "notes_on_the_results": {"notes": ["Because of the f moments of Pu, none of the figures below is given as a value.", "An oxide or a halide without a gap is often a false metal, whose couplings can be far from the real crystal's.", "In this calculation it is a metal. Its spins are Pu 5.50 μB, with what they induce around them. Spin–orbit coupling is left out, and the functional describes the f moments of Pu badly, so what follows may be far from the truth.", "The chief couplings in meV, each with the first atom's number of such neighbours: Pu–Pu +1.16 (1 at 3.94 Å), +5.00 (2 at 3.97 Å), +2.64 (1 at 4.83 Å), +0.03 (2 at 6.35 Å).", "All of one atom's couplings add up to: Pu +14.4 meV. The model fades them out between 7 and 14 Å, and each sum is of the faded ones, though the chief couplings are given whole.", "In the model this order is stable against every small turn, so no spiral, canting or other order lies lower.", "In a classical Monte Carlo (UppASD) it orders at 25 K, against 56 K in mean field. In one direction its order has next to no stiffness, since its layers or chains are hardly coupled or since couplings cancel, and a lone layer or chain of such spins never quite orders. So the Monte Carlo's figure is only an estimate: the temperature at which the order spreads across the finite sample that was simulated, or across one of its layers. Whether and where the real crystal orders would depend on its anisotropy and on quantum fluctuations, which are left out. The Curie–Weiss temperature is +56 K.", "Magnons, by UppASD's linear spin-wave theory without anisotropy: their band is 10 meV wide, and the stiffness D of ħω = Dq² is 7.6 meV Å², the geometric mean of three principal values that run from 0.93 to 32. That is an exchange stiffness A of 0.15 pJ/m. The higher magnons would be broadened by the electrons' spin flips.", "The remaining notes are on the crystal's structure and ground state.", "The lowest calculated mixture of competing phases rests on the fitted energy of Pu, with which that metal's compounds can be off by 1 eV for each of its atoms. Alloys and other metal-rich compounds of Pu are left out in r²SCAN+U, and one of them might lower the mixture.", "The magnetic order is undecided, since the lowest states are too close to rank with confidence.", "The crystal comes out as a metal with its U, which suits insulators: a U favours moments, and an order of charges or orbitals that would open a gap can be missed."]}, "run_times": {"this_property": ["r²SCAN single point (11 atoms, 105 k-points, spin-polarised, light settings): 62 s on 4 vCPUs (Intel Xeon).", "r²SCAN single point with exchange couplings (11 atoms, 500 k-points, spin-polarised): 41 min on 16 vCPUs (Intel Xeon).", "UppASD, classical Heisenberg Monte Carlo temperature scan with the model's ground state and spin waves (2 spins and 108 couplings per cell, supercells of some thousands of spins): 20 s on 16 vCPUs (Intel Xeon).", "Together these used 11 vCPU-hours."]}}